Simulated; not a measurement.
{"formula": "La6Sb2PTe3", "space_group": "C2/m", "property": "relaxed structure and formation energy", "method": {"name": "r²SCAN+rVV10", "program": "dft"}, "notes": ["A learned potential took the relaxation's first steps, and DFT finished it. No distortion of lower symmetry was looked for, except any that an order of spins or orbitals brings, so the crystal may be unstable against one.", "The values with spin–orbit coupling rest on a further run, with no atom moved. All the others leave it out.", "The hull is built from a list of measured and predicted phases of these elements, in the same method. Most of those were relaxed by a learned potential and then loosely by DFT, which in a few left the potential's cell as it was.", "The states at the Fermi level are averaged over about 0.1 eV.", "A label such as La1 counts that element's sites, in the structure's order.", "The formation energy is relative to double hcp La, rhombohedral Sb, black P (measured enthalpies usually start from red P or else from white P, which lies higher) and trigonal Te.", "Our list of phases has no other structure of this formula, so none was compared."], "structure": {"cell": {"a": 19.837, "b": 4.515, "c": 9.131, "beta": 103.81}, "sites": [["La", "4i", 0.1546, 0, 0.0813], ["La", "4i", 0.1675, 0, 0.5792], ["La", "4i", 0.5, 0, 0.2229], ["Sb", "4i", 0.3341, 0, 0.6672], ["P", "2a", 0, 0, 0], ["Te", "2c", 0, 0, 0.5], ["Te", "4i", 0.3297, 0, 0.1644]], "relaxed_in": "r²SCAN+rVV10", "before_relaxation": {"source": "a calculated one from the Alexandria database", "space_group": "C2/m", "cell": {"a": 19.909, "b": 4.522, "c": 9.161, "beta": 103.81}, "sites": [["La", "4i", 0.154, 0, 0.0807], ["La", "4i", 0.1672, 0, 0.5796], ["La", "4i", 0.4999, 0, 0.2219], ["Sb", "4i", 0.334, 0, 0.6671], ["P", "2a", 0, 0, 0], ["Te", "2c", 0, 0, 0.5], ["Te", "4i", 0.3297, 0, 0.1641]]}}, "values": {"formation_energy_eV_per_atom": -1.776, "energy_above_hull_meV_per_atom": 12, "cohesive_energy_eV_per_atom": 5.28, "band_gap_eV": 0.0, "states_at_fermi_level_per_eV_per_atom": 0.41, "unenhanced_sommerfeld_coefficient_mJ_per_K2_per_mol_of_atoms": 0.97, "density_g_per_cm3": 6.23, "volume_Å3_per_atom": 33.09, "magnetic_order": "none", "formation_energy_with_spin_orbit_eV_per_atom": -1.774, "band_gap_with_spin_orbit_eV": 0.0, "states_at_fermi_level_with_spin_orbit_per_eV_per_atom": 0.41, "dimensions_of_bonding": 3, "is_polar": false, "nearest_neighbours_Å": {"La–P": 2.98, "La–Sb": 3.18, "La–Te": 3.23}, "neighbours": {"La1": "1 P at 2.98 Å, 2 Sb at 3.19 Å and 3 Te (2 at 3.25 and 1 at 3.37 Å) [LaPTe₃, with angles of 84, 88, 95 and 179°]", "La2": "3 Sb (2 at 3.18 and 1 at 3.21 Å) and 3 Te (1 at 3.23 and 2 at 3.24 Å)", "La3": "2 P at 3.04 Å, 1 Sb at 3.20 Å and 3 Te (1 at 3.29 and 2 at 3.39 Å)", "Sb": "6 La at 3.18 to 3.21 Å [octahedron, angles 83 to 94°]", "P": "6 La (2 at 2.98 and 4 at 3.04 Å) [PLa₆ octahedron, angles 84 to 96°]", "Te1": "6 La (2 at 3.23 and 4 at 3.39 Å) [TeLa₆ octahedron, angles 83 to 97°]", "Te2": "6 La at 3.24 to 3.37 Å [TeLa₆ octahedron, angles 81 to 96°]"}, "lowest_mixture_of_other_formulas": [{"formula": "La2SbTe", "space_group": "R-3m", "share_of_atoms": 0.667, "formation_energy_eV_per_atom": -1.725, "structure_is_by_analogy": true}, {"formula": "La2PTe", "space_group": "R-3m", "share_of_atoms": 0.333, "formation_energy_eV_per_atom": -1.913, "structure_is_from": "Alexandria"}], "energy_above_that_mixture_meV_per_atom": 12}, "notes_on_the_results": {"notes": ["Through its 1 P and 3 Te, La1 shares edges with 5 La, and corners with 10 La (La–P/Te–La 88 to 180°). Through its 3 Te, La2 shares edges with 3 La, and corners with 9 La (La–Te–La 88 to 180°). Through its 2 P and 3 Te, La3 shares edges with 8 La, and corners with 9 La (La–P/Te–La 89 to 180°). That count leaves out Sb.", "No lower state came from starting with parallel spins."], "on_the_method": {"known_error": "On compounds with a large volume per atom in our tests, it missed measured formation enthalpies by 0.06 eV per atom and volumes by 1.7% on average. Its competing phases and elements may have used any of our builds. Put on one zero, their energies agreed within 0.13 meV per atom in nine of ten, but about one magnetic run in fifty ended in another state."}}, "run_times": {"relaxation_and_ground_state": ["The learned potential PET-MAD, first guess at the structure, which DFT may not use (12 atoms): 13 s on 4 vCPUs (AMD EPYC).", "r²SCAN+rVV10 single point (12 atoms, 24 k-points, spin-polarised): 31 s on 4 vCPUs (AMD EPYC).", "r²SCAN+rVV10 single point, 4 runs (12 atoms): from 10 s (96 k-points, light settings) to 18 s (240 k-points) on 16 vCPUs (AMD EPYC), summing to 61 s.", "r²SCAN+rVV10 relaxation (12 atoms, 96 k-points, 5 steps): 24 s on 16 vCPUs (AMD EPYC).", "r²SCAN+rVV10 single point with band energies (12 atoms, 135 k-points, bands at 196 k-points): 26 s on 16 vCPUs (AMD EPYC).", "r²SCAN+rVV10 single point with density of states (12 atoms, 80 k-points, 640-point k-mesh for the density of states): 28 s on 16 vCPUs (AMD EPYC).", "r²SCAN+rVV10+SOC single point with density of states (12 atoms, 80 k-points, 640-point k-mesh for the density of states): 78 s on 16 vCPUs (AMD EPYC).", "Together these used 61 vCPU-minutes."]}}